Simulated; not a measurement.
{"formula": "V4Ru5Zn", "space_group": "P4/mmm", "property": "relaxed structure and formation energy", "method": {"name": "r²SCAN", "program": "dft", "known_error": "On magnetic metals in our tests, it missed measured formation enthalpies by 0.08 eV per atom and volumes by 2% on average. Its competing phases and elements may have used any of our builds. Put on one zero, their energies agreed within 0.13 meV per atom in nine of ten, but about one magnetic run in fifty ended in another state."}, "notes": ["A learned potential took the relaxation's first steps, and DFT finished it. No distortion of lower symmetry was looked for, except any that an order of spins or orbitals brings, so the crystal may be unstable against one.", "The hull is built from a list of measured and predicted phases of these elements, in the same method. Most of those were relaxed by a learned potential and then loosely by DFT, which in a few left the potential's cell as it was.", "In our tests the cohesive energies of 22 transition metals missed by 0.4 eV per atom on average, and a compound carries its elements' errors in proportion.", "The states at the Fermi level are averaged over about 0.1 eV.", "A label such as V1 counts that element's sites, in the structure's order.", "The formation energy is relative to bcc V, hcp Ru and hcp Zn.", "Our list of phases has no other structure of this formula, so none was compared."], "caution": "Some of these results are doubtful; see the notes after them.", "values": {"formation_energy_eV_per_atom": -0.348, "energy_above_hull_meV_per_atom": 19, "cohesive_energy_eV_per_atom": 5.51, "band_gap_eV": 0.0, "states_at_fermi_level_per_eV_per_atom": 0.73, "unenhanced_sommerfeld_coefficient_mJ_per_K2_per_mol_of_atoms": 1.72, "density_g_per_cm3": 9.61, "volume_Å3_per_atom": 13.38, "magnetic_order": "ferromagnetic", "kind_of_order_is_decided_in_this_method": false, "net_moment_μB_per_formula_unit": 1.52, "dimensions_of_bonding": 3, "is_polar": false, "nearest_neighbours_Å": {"V–Ru": 2.49, "Ru–Zn": 2.65}, "neighbours": {"V1": "8 Ru (4 at 2.56 and 4 at 2.60 Å) and 6 V (4 at 2.99, 1 at 3.02 and 1 at 3.07 Å)", "V2": "8 Ru (4 at 2.49 and 4 at 2.66 Å), 1 Zn at 2.90 Å and 5 V (4 at 2.99 and 1 at 3.07 Å)", "Ru1": "8 V at 2.60 Å and 6 Ru (2 at 2.96 and 4 at 2.99 Å)", "Ru2": "8 V (4 at 2.56 and 4 at 2.66 Å) and 6 Ru (1 at 2.93, 1 at 2.96 and 4 at 2.99 Å)", "Ru3": "4 V at 2.49 Å, 4 Zn at 2.65 Å and 6 Ru (1 at 2.93, 4 at 2.99 and 1 at 3.19 Å)", "Zn": "8 Ru at 2.65 Å, 2 V at 2.90 Å and 4 Zn at 2.99 Å"}, "lowest_mixture_of_other_formulas": [{"formula": "V3Ru4Zn", "space_group": "R-3m", "share_of_atoms": 0.8, "formation_energy_eV_per_atom": -0.376, "structure_is_by_analogy": true}, {"formula": "V5Ru3", "space_group": "Cmmm", "share_of_atoms": 0.1, "formation_energy_eV_per_atom": -0.367, "structure_is_from": "Alexandria"}, {"formula": "V3Ru5", "space_group": "Pbam", "share_of_atoms": 0.1, "formation_energy_eV_per_atom": -0.29, "structure_is_by_analogy": true}], "energy_above_that_mixture_meV_per_atom": 19}, "structure": {"cell": {"a": 2.99, "c": 14.962}, "sites": [["V", "2g", 0, 0, 0.1009], ["V", "2g", 0, 0, 0.3059], ["Ru", "1c", 0.5, 0.5, 0], ["Ru", "2h", 0.5, 0.5, 0.1977], ["Ru", "2h", 0.5, 0.5, 0.3935], ["Zn", "1b", 0, 0, 0.5]], "relaxed_in": "r²SCAN", "before_relaxation": {"source": "a calculated one from the Open Quantum Materials Database", "space_group": "P4/mmm", "cell": {"a": 2.997, "c": 15.048}, "sites": [["V", "2g", 0, 0, 0.1012], ["V", "2g", 0, 0, 0.3054], ["Ru", "1c", 0.5, 0.5, 0], ["Ru", "2h", 0.5, 0.5, 0.1971], ["Ru", "2h", 0.5, 0.5, 0.3925], ["Zn", "1b", 0, 0, 0.5]]}}, "notes_on_the_results": {"notes": ["The relaxed crystal is itself among the listed phases, one from OQMD.", "The magnetic order is undecided, since the lowest states are too close to rank with confidence. DFT often gives a metal weak moments that the real one lacks, so this one's may not be real."]}, "run_times": {"relaxation_and_ground_state": ["The learned potential PET-OMat, first guess at the structure, which DFT may not use (10 atoms): 8 s on 4 vCPUs (AMD EPYC).", "r²SCAN single point, 12 runs (10 atoms): from 10 s (324 k-points, light settings) to 43 s (324 k-points, spin-polarised, light settings) on 4 vCPUs (AMD EPYC), summing to 4.9 min.", "r²SCAN single point, 10 runs (spin-polarised): from 11 s (20 atoms, 162 k-points, light settings) to 1.7 min (40 atoms, 128 k-points, light settings) on 16 vCPUs (AMD EPYC), summing to 5.9 min.", "r²SCAN relaxation (10 atoms, 324 k-points, spin-polarised, 5 steps): 15 s on 16 vCPUs (AMD EPYC).", "r²SCAN single point, 12 runs (20 atoms, spin-polarised, light settings): from 29 s to 83 s (both of those: 200 k-points) on 16 vCPUs (AMD EPYC), summing to 9.4 min.", "r²SCAN single point with band energies (10 atoms, 676 k-points, bands at 169 k-points, spin-polarised): 20 s on 16 vCPUs (AMD EPYC).", "Together these used 4.6 vCPU-hours."]}}